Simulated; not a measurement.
{"formula": "Mg2Te3O8", "space_group": "C2/c", "property": "large polarons", "method": {"name": "r²SCAN, by Fröhlich's model and Feynman's solution of it, from the band masses, the Born charges and the vibrations at Γ", "program": "dft", "known_error": "In our tests on six simple semiconductors and halides, the electrons' coupling lay within 20% of the value that follows from measurements in five (listed by Devreese, arXiv:cond-mat/0004497) and was half of it in CuCl (whose measured phonon we took from memory), and holes, edges of d or f bands and compounds of Pb, Bi or Po weren't tested."}, "notes": ["Spin–orbit coupling is left out. Where an edge is made of the levels of Te, other than s levels, it can change that carrier's mass severalfold, and the other values change with the mass.", "Masses are in electron masses, at the polar phonons' energy from each band edge, and α is the Fröhlich coupling. The model leaves out short-range forces, which can trap a carrier whatever its α.", "Here k is in the reciprocal vectors of the cell that is given.", "The remaining notes are on the crystal's structure and ground state.", "The gap in r²SCAN is typically 20 to 30% too narrow, by our tests."], "structure": {"cell": {"a": 12.64, "b": 5.232, "c": 11.616, "beta": 98.52}, "sites": [["Mg", "8f", 0.2322, 0.1917, 0.3528], ["Te", "4e", 0, 0.8405, 0.25], ["Te", "8f", 0.1366, 0.1881, 0.0568], ["O", "8f", 0.0804, 0.0659, 0.3528], ["O", "8f", 0.1143, 0.1334, 0.636], ["O", "8f", 0.2005, 0.3544, 0.1926], ["O", "8f", 0.2369, 0.4916, 0.9733]], "relaxed_in": "r²SCAN", "starting_structure": "a calculated one from the Materials Project"}, "values": {"electron_frohlich_coupling": 4.59, "electron_polaron_binding_meV": 287, "electron_polaron_mass_m_e": 8.0, "hole_frohlich_coupling": 4.21, "hole_polaron_binding_meV": 258, "hole_polaron_mass_m_e": 5.8, "mean_longitudinal_polar_phonon_meV": 58}, "ground_state": {"method": "r²SCAN", "program": "dft", "energy_above_hull_meV_per_atom": 0, "magnetic_order": "none"}, "notes_on_the_results": {"notes": ["ε∞ is 3.69 and ε₀ is 14.9, and 1/ε∞ − 1/ε₀, as a mean over directions, is 0.197. The longitudinal polar modes that screen most lie between 27 and 97 meV. One mean stands for them only roughly.", "Electrons, at the zone-boundary point k = (1, 0, 0): the conductivity mass is 2.2, and α uses ⟨√m⟩² = 2.2. Summed over the polar modes, α is 4.59, and with a mean phonon of 58 meV the length √(ħ/2mω) is 5.4 Å. The polaron is bound by 287 meV, and its mass is 8.0. By direction and band, the masses run from about 1.5 to 5.5 or more, so one mass stands for them only roughly. So heavy a carrier, with so short a length, may really be a small polaron, which this model doesn't describe.", "Holes, at the zone-boundary point k = (0.5, 0.5, −0.5): the conductivity mass is 1.6, and α uses ⟨√m⟩² = 1.9. Summed over the polar modes, α is 4.21, and with a mean phonon of 58 meV the length √(ħ/2mω) is 6.0 Å. The polaron is bound by 258 meV, and its mass is 5.8. With the band's anisotropy, the coupling adds to the polaron's mass, to first order, as α = 5.46 would in a round band. By direction and band, the masses run from about 0.72 to 7.2 or more, so one mass stands for them only roughly. So heavy a carrier, with so short a length, may really be a small polaron, which this model doesn't describe. The band is no ellipsoid, and by a rough estimate its warping could change the polaron's mass by a tenth to a fifth. Another valley at a point near k = (0.27, 0, −0.03), 0.08 eV further from the gap, is left out.", "Each band within 0.12 eV of an edge is calculated out to 0.4 Å⁻¹ from it, and interpolated smoothly between the calculated directions. The conductivity mass is from the carriers' mean squared speed in those bands, by Boltzmann's weights. Their kT is set to two fifths of the phonons' energy, so that a parabolic band's current would be carried at that energy.", "For the coupling and the range of masses, a band is taken as a parabola in each direction, which understates α and the polaron's mass where it flattens further out. Where it doesn't reach the phonons' energy, the parabola is fitted where it comes nearest to that, and is rough. In the coupling, a split-off band counts by its Boltzmann factor at 300 K, or is left out if it's over 0.04 eV away and flat in some direction. A polaron's mass is the conductivity mass times the factor that Feynman's whole solution gives for the ellipsoid that best fits its band."]}, "run_times": {"this_property": ["r²SCAN DFPT Γ-point phonons, permittivity and Born charges with their ground state (26 atoms, 24 k-points, further k-points of its own for the field's response): 80 s on 16 vCPUs (AMD EPYC).", "r²SCAN single point with band energies, 7 runs (26 atoms, 24 k-points): from 8 s (bands at 15 k-points) to 30 s (bands at 189 k-points) on 16 vCPUs (AMD EPYC), summing to 1.8 min.", "r²SCAN single point with band energies, 2 runs (26 atoms, 24 k-points): 14 s (bands at 1 k-point) and 99 s (bands at 190 k-points) on 4 vCPUs.", "Together these used 57 vCPU-minutes."]}}